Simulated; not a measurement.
{"formula": "Ti7TaN8", "space_group": "Fm-3m", "property": "lattice thermal conductivity", "of": {"temperature_K": 600}, "method": {"name": "the phonons' Boltzmann equation with three-phonon, four-phonon and isotope scattering but none by electrons, and wave-like tunnelling between branches, on forces from r²SCAN", "program": "The DFT code, phono3py 4.13 and FourPhonon 1.3, with our own scripts for the force constants", "known_error": "In our test on six metals, against the lattice's part in published calculations that have the electrons' scattering, three came within 15% and three were about 2 to 4 times too high, and four carbides and nitrides that we checked for their high values were 4 to 9 times too high."}, "notes": ["The conductivity is the ordered model's. Scattering by disorder is left out, so the disordered alloy's may be several times lower, above all where it mixes unlike masses.", "The conductivity is a mean over directions, for the perfect lattice as it is at 0 K, whether or not that survives to this temperature.", "The force constants were fitted to the forces in 40 randomly displaced supercells, without the long-range forces of Born charges, which need a gap.", "In r²SCAN the crystal has no gap, or one of under 0.1 eV. Heat that electrons carry, which is most of a good metal's, is left out, and so is their scattering of phonons. In our test, InAs, InSb and black phosphorus, whose calculated gaps are under 0.1 eV, came within 13% of their measured conductivities. Cu, TiC and θ-TaN came within 15% of the lattice's part in published calculations that have that scattering, but W was 4 times as high. Al was about 2 to 3.5 times as high as published even without it. TiN, HfN, TaC and NbC, which were checked for their high values, were 4 to 9 times as high as published lattice parts.", "The strongest bonds set the cubic forces' share, which says little of a loosely held atom.", "The carriers' medians are weighted by the heat that each mode carries, and that of the free path needn't be the product of the other two. These medians follow whichever modes still carry the heat, so more scattering can raise them.", "Branches are counted from the lowest at each wavevector.", "The phonons' mesh has 343 wavevectors, and a listed mode's share of the heat is that of all its equivalent wavevectors together. The modes nearest Γ also stand for the longer waves that the mesh misses, so their shares, and those of the lowest frequencies, depend on the mesh. The four-phonon rates are sampled at random, so the lifetime and share of a mode that is scattered mostly that way can be far off.", "Tunnelling between branches is in the conductivity, and is left out of the shares of the heat and of the medians. Tunnelling isn't calculated again for any figure in grains, with one isotope or without four-phonon scattering.", "The grains' walls are taken to scatter every phonon.", "This cell is nearly made up of copies of a smaller one, whose branches it folds together, so tunnelling's share isn't settled. In our test, on structures that a learned potential relaxed and with its forces, practically pure MgO, Si and AlN in cells of 16 to 64 atoms got 11 to 25% less conductivity than in their own cells, and up to 22% of it counted as tunnelling, against under 1%.", "The heat capacity and the diffusivity too are the vibrations' alone.", "The supercells' electrons are smeared by 0.2 eV, which weakens any anomaly that comes from the Fermi surface.", "Wavevectors q are in the reciprocal axes of the conventional cell.", "The values leave out spin–orbit coupling."], "caution": "Some of these results are doubtful; see the notes after them.", "values": {"conductivity_W_per_m_K": 8.1, "isotopically_pure_conductivity_W_per_m_K": 8.3, "conductivity_in_100_nm_grains_W_per_m_K": 5.7, "lattice_thermal_diffusivity_mm2_per_s": 2.0, "isochoric_heat_capacity_MJ_per_m3_K": 3.97, "heat_carriers": {"median_free_path_nm": 23, "median_speed_km_per_s": 4.0, "median_lifetime_ps": 6.2, "percent_of_heat_capacity_that_carries_half_the_heat": 0.89}, "frequency_below_which_heat_is_carried_cm-1": {"50%": 108, "90%": 218}, "percent_of_heat_by_frequency_cm-1": {"0 to 75": 25, "75 to 100": 21, "100 to 125": 9, "125 to 150": 3, "150 to 175": 7, "175 to 200": 16, "200 to 225": 11, "225 to 250": 5, "over 250": 3}, "percent_of_heat_by_branch": {"1": 24, "2": 15, "3": 18, "4": 3, "5": 2, "6": 7, "7 to 48": 31}, "modes_that_carry_the_most_heat": [{"branch": 3, "at": "q = (1/7, 1/7, 1/7)", "equivalent_wavevectors": 8, "frequency_cm-1": 80, "speed_km_per_s": 7.5, "lifetime_ps": 15, "percent_of_heat": 12.4}, {"branch": 2, "at": "q = (2/7, 0, 0)", "equivalent_wavevectors": 6, "frequency_cm-1": 55, "speed_km_per_s": 4.6, "lifetime_ps": 37, "percent_of_heat": 8.4}, {"branch": 1, "at": "q = (2/7, 0, 0)", "equivalent_wavevectors": 6, "frequency_cm-1": 55, "speed_km_per_s": 4.6, "lifetime_ps": 37, "percent_of_heat": 8.4}, {"branch": 7, "at": "q = (3/7, 1/7, 1/7)", "equivalent_wavevectors": 24, "frequency_cm-1": 179, "speed_km_per_s": 5.5, "lifetime_ps": 6.3, "percent_of_heat": 5.1}, {"branch": 1, "at": "q = (2/7, 2/7, 0)", "equivalent_wavevectors": 12, "frequency_cm-1": 75, "speed_km_per_s": 4.0, "lifetime_ps": 18, "percent_of_heat": 5.1}, {"branch": 1, "at": "q = (3/7, 1/7, 1/7)", "equivalent_wavevectors": 24, "frequency_cm-1": 89, "speed_km_per_s": 3.8, "lifetime_ps": 6.4, "percent_of_heat": 3.0}, {"branch": 3, "at": "q = (2/7, 2/7, 0)", "equivalent_wavevectors": 12, "frequency_cm-1": 118, "speed_km_per_s": 3.8, "lifetime_ps": 9.7, "percent_of_heat": 2.5}, {"branch": 1, "at": "q = (4/7, 2/7, 0)", "equivalent_wavevectors": 24, "frequency_cm-1": 106, "speed_km_per_s": 2.5, "lifetime_ps": 13, "percent_of_heat": 2.3}], "heat_capacity_weighted_anharmonic_linewidth_percent_of_frequency": 3.0, "cubic_forces_at_classical_thermal_displacements_percent_of_harmonic": 20, "four_phonon_percent_of_heat_carrying_phonons_scattering": 30, "tunnelling_percent_of_conductivity": null}, "structure": {"cell": {"a": 8.513}, "sites": [["Ti", "4a", 0, 0, 0], ["Ti", "24d", 0, 0.25, 0.25], ["Ta", "4b", 0.5, 0.5, 0.5], ["N", "8c", 0.25, 0.25, 0.25], ["N", "24e", 0.2483, 0, 0]], "relaxed_in": "r²SCAN", "starting_structure": "an ordered model of a disordered alloy, made by putting other elements into a structure from the Materials Project or the Crystallography Open Database and relaxing it with the learned potential PET-OMat"}, "ground_state": {"method": "r²SCAN", "program": "dft", "energy_above_hull_meV_per_atom": 30, "magnetic_order": "none"}, "notes_on_the_results": {"notes": ["Its phonons live so long that scattering by electrons, which is left out, may well dominate. So the conductivity may be several times too high, and fall too fast with temperature.", "The conductivity would be 90% higher without four-phonon scattering, and unchanged in the relaxation-time approximation. The rise without four-phonon scattering is more than those collisions' share suggests, partly since it rests on modes with little other scattering, which are sampled coarsely.", "Our own correction for the longest sound waves, which phono3py's mesh samples poorly, gives 14% of the conductivity.", "A separate calculation of its harmonic spectrum, by frozen waves, found no imaginary mode at its own wavevectors."]}, "run_times": {"this_property": ["Drawing of randomly displaced supercells: 1 s on 4 vCPUs (Intel Xeon).", "r²SCAN single point, 44 runs: from 19 s (48 atoms, 36 k-points) to 1.9 min (80 atoms, 4×4×4 k-mesh) on 16 vCPUs, summing to 30 min.", "phono3py and FourPhonon, phonon Boltzmann transport with three-phonon scattering and randomly sampled four-phonon processes, after a fit of force constants to given forces (16 atoms, 343 three-phonon q-points): 48 s on 16 vCPUs (AMD EPYC).", "Together these used 8.3 vCPU-hours."]}}